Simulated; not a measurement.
{"formula": "CoSe", "space_group": "Pmmn", "property": "magnetocrystalline anisotropy and orbital moments", "method": {"name": "r²SCAN with spin–orbit coupling, in the projected form, by second variation, summed by tetrahedra", "program": "dft", "known_error": "On 20 ferromagnetic metals in our tests, given their measured structures and orders, it had the measured easy direction for 16 and the anisotropy constant within a factor of two for 10, but another order can reverse its sign. r²SCAN has no unique form for spins that can tilt. On 60 random magnets with small cells, in the DFT code but with smearing, older PAW data and coarser k-meshes, the spin–orbit part in its multicollinear form, which we trust less, differed from the projected form's by a median of 21%, and had the other sign for 6. In the projected form, second variation came within 10% of self-consistent runs for 56 of the 58 of those that had both."}, "notes": ["In the calculated order, spins are opposed in half of the Co–Co pairs at 2.66 Å and in all at 3.66 Å. The real crystal's pattern can be another.", "The anisotropy is for 0 K, and includes the dipolar energy. We haven't tested the orbital moments against measurements.", "The remaining notes are on the crystal's structure and ground state.", "Without a U, r²SCAN+rVV10 can turn an insulating sulfide or selenide with moments into a metal, as r²SCAN did GaV₄S₈ in our tests, though most such metals had no gap in HSE06 either.", "r²SCAN+rVV10 can give a metal moments that are too large, or that the real one lacks, and can choose the wrong order.", "r²SCAN puts the magnetic metals Cr, Fe and Co too low in energy beside many of their compounds, so this crystal's energy above the hull may be too high."], "caution": "The crystal's structure or ground state is in some doubt; see the notes after the results.", "structure": {"origin_choice": 2, "cell": {"a": 3.663, "b": 3.839, "c": 5.425}, "sites": [["Co", "2a", 0.25, 0.25, 0.0166], ["Se", "2b", 0.25, 0.75, 0.2646]], "relaxed_in": "r²SCAN+rVV10", "starting_structure": "a calculated one from the Alexandria database"}, "values": {"anisotropy_constant_MJ_per_m3": 1.94, "anisotropy_energy_meV_per_magnetic_atom": 0.46, "easy_axis": "[1 −0.26 0]", "hard_axis": "c", "direction_is_clear_of_the_k_point_error": true, "orbital_moments_μB": {"spins along [1 −0.26 0]": {"Co": 0.102}, "spins along [0.29 1 0]": {"Co": 0.08}}}, "ground_state": {"method": "r²SCAN+rVV10", "program": "dft", "energy_above_hull_meV_per_atom": 101, "magnetic_order": "antiferromagnetic"}, "notes_on_the_results": {"notes": ["Spin–orbit coupling is added to the collinear state by second variation. In r²SCAN the spin moments within atomic spheres are Co ±1.84 μB.", "The easiest direction is [1 −0.26 0]. Spins along [0.29 1 0] cost 0.46 meV per magnetic atom more, and along c, the hardest, 0.50. The barrier between the first two is K = 1.94 MJ/m³, to within about 0.01 from the k-points and how they are summed. The order has less symmetry than the crystal, and these directions are for one of its domains.", "In meV per magnetic atom, the energy along [0.29 1 0] less that along [1 −0.26 0] is made of +0.43 from spin–orbit coupling in second variation with smearing, +0.00 from removing the smearing and +0.02 from the dipolar fields between the atoms (without a sample's shape). Half the change in each element's spin–orbit energy is Co +0.26, Se +0.17. That splits what two elements cause together equally between them, and would add up to the first part if second order were exact.", "Orbital moments are means over a site's atoms, projected on orthogonalised (Löwdin) atomic orbitals, in second variation, and positive where parallel to the atom's spin.", "The dipolar part is summed over the spin density of the run without spin–orbit coupling. It leaves out each atom's field on itself, taking an atom to be all the points that lie nearest to it.", "In its projected form, r²SCAN sees the spin density only along the direction that is being tested, so a tilt of the spins away from that direction has no exchange field.", "The finest k-mesh has 2,352 points. The directions' energies are summed on it by tetrahedra, which have no smearing but converge more slowly with the k-mesh. The density, the spin and orbital moments and the elements' shares have a Gaussian smearing of 0.1 eV. The PAW data and the cutoff, of 561 eV, are the defaults of the DFT code.", "The remaining notes are on the crystal's structure and ground state.", "The crystal's relaxation began in space group P2_1/m with 4 atoms in the primitive cell, and ended within 0.03 Å of the higher symmetry of space group Pmmn.", "Another structure of this formula, one built by analogy with a form of MnSe, in space group F-43m, lies 69 meV per atom below the crystal.", "Another structure of this formula, one from the Materials Project in space group P6_3/mmc, lies 35 meV per atom below the crystal.", "In its magnetic order, a distortion strains the crystal by up to 1.0%, which is averaged out in the structure that is given."]}, "run_times": {"this_property": ["r²SCAN single point (8 atoms, 294 k-points, spin-polarised): 35 s on 8 vCPUs (Intel Xeon).", "NumPy and SciPy, dipolar sum over the spin density: 2 s on 8 vCPUs (Intel Xeon).", "r²SCAN single point with force-theorem magnetic anisotropy, continued from the converged state (8 atoms, 294 k-points, 2,352-point k-mesh for the non-self-consistent bands, spin-polarised): 8.8 min on 8 vCPUs (Intel Xeon).", "Together these used 75 vCPU-minutes."]}}